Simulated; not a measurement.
{"formula": "RbYMnWO6", "space_group": "P2_1", "property": "magnetic ground state among collinear orders", "method": {"name": "r²SCAN+U (U = 1.7 eV on Mn and 3 eV on W)", "program": "dft", "known_error": "On oxides and halides with a U in our tests, it told rightly whether a magnet has a net moment or is an antiferromagnet in 158 of 184, missed measured ordered moments by 0.3 μB on average, and gave an order to 10 of 11 that really have none. Its competing phases and elements may have used any of our builds. Put on one zero, their energies agreed within 0.13 meV per atom in nine of ten, but about one magnetic run in fifty ended in another state."}, "notes": ["The moments are spins alone, and a site's is that within a sphere whose radius is about 0.4 of its atom's shortest bond.", "A label such as O3 counts that element's sites, in the structure's order.", "The values with spin–orbit coupling rest on a further run, with no atom moved and the spins started along c. All the others leave it out.", "In our tests on oxides of divalent Mn or Ni, the gap in r²SCAN with a U was mostly too narrow, by up to 1.8 eV."], "caution": "Some of these results are doubtful; see the notes after them.", "values": {"magnetic_order": "antiferromagnetic", "kind_of_order_is_decided_in_this_method": true, "net_moment_μB_per_formula_unit": 0.0, "site_moments_μB": {"Mn": [4.03, -4.03], "O3": [0.05, -0.05]}, "with_spin_orbit": {"sizes_of_spin_moments_μB": {"Mn": 4.03}}, "without_it_on_the_same_k_points": {"sizes_of_spin_moments_μB": {"Mn": 4.03}}, "list_of_orders": [{"order": "the ground state's order (spins opposed in all of the Mn–Mn pairs at 5.34 Å, all at 5.36 Å and all at 6.79 Å)", "energy_meV_per_magnetic_atom": -4.2}, {"order": "spins opposed in all of the Mn–Mn pairs at 5.34 Å, all at 5.36 Å and none at 6.79 Å", "energy_meV_per_magnetic_atom": -4.1}, {"order": "spins opposed in none of the Mn–Mn pairs at 5.34 Å, all at 5.36 Å and none at 6.79 Å", "energy_meV_per_magnetic_atom": -3.2}, {"order": "spins opposed in none of the Mn–Mn pairs at 5.34 Å, all at 5.36 Å and all at 6.79 Å", "energy_meV_per_magnetic_atom": -3.1}, {"order": "parallel spins", "energy_meV_per_magnetic_atom": 0}]}, "structure": {"cell": {"a": 5.36, "b": 5.536, "c": 9.556, "beta": 92.99}, "sites": [["Rb", "2a", 0.2349, 0, 0.0126], ["Y", "2a", 0.2684, 0.0528, 0.5003], ["Mn", "2a", 0.2558, 0.5038, 0.6984], ["W", "2a", 0.2196, 0.4932, 0.2756], ["O", "2a", 0.0617, 0.1897, 0.2615], ["O", "2a", 0.0735, 0.169, 0.7348], ["O", "2a", 0.1333, 0.448, 0.4916], ["O", "2a", 0.2952, 0.5115, 0.0957], ["O", "2a", 0.4271, 0.7626, 0.3485], ["O", "2a", 0.4836, 0.7916, 0.651]], "relaxed_in": "r²SCAN+U (U = 1.7 eV on Mn and 3 eV on W)", "starting_structure": "a calculated one from the Materials Project"}, "ground_state": {"method": "r²SCAN+U", "program": "dft", "energy_above_hull_meV_per_atom": 27}, "notes_on_the_results": {"notes": ["By their coarse meshes of k-points, the list's energies can be several meV off.", "Spins are opposed in all of the Mn–Mn pairs at 5.34 Å and in all at 5.36 Å. The spins form alternating (101) layers, 4.6 Å apart.", "This is the lowest state found from ten collinear starts. The list's distances and energies, per Mn, are from rougher runs with fewer k-points, on the structure relaxed from parallel spins. With the full k-points, and relaxed only where that promised a gain, this state lies 4.2 meV per Mn below parallel spins. Relaxing this order promised next to no gain, so its structure is the one to which the parallel start relaxed. The list leaves out further states, from −2.5 up."]}}